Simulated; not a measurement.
{"formula": "Au2TiIn", "space_group": "Fm-3m", "property": "magnetic moments under pressure", "method": {"name": "r²SCAN, from cells of slightly less and more volume with the shape and atoms relaxed, at 0 K", "program": "dft", "known_error": "In our tests of r²SCAN on three strongly magnetic metals, the net moment's fall with pressure was within 12% of the measured one in two of them, but three times too small in YFe₂, and in 29 crystals whose d ln m/d ln V was 1 or more, another meta-GGA found no magnetic order in half, and typically differed by a factor of two in the rest."}, "notes": ["The values leave out spin–orbit coupling."], "caution": "The crystal's structure or ground state is in some doubt; see the notes after the results.", "values": {"log_moment_slope_with_log_volume": 8.59, "hydrostatic_bulk_modulus_GPa": 131}, "structure": {"cell": {"a": 6.613}, "sites": [["Au", "8c", 0.25, 0.25, 0.25], ["Ti", "4a", 0, 0, 0], ["In", "4b", 0.5, 0.5, 0.5]], "relaxed_in": "r²SCAN", "starting_structure": "a measured one from the Crystallography Open Database"}, "ground_state": {"method": "r²SCAN", "program": "dft", "energy_above_hull_meV_per_atom": 77, "magnetic_order": "antiferromagnetic"}, "notes_on_the_results": {"notes": ["With 2% less and more volume (steps of 0.02 in ln V), and the shape and atoms relaxed, in the same magnetic order, the pressure changes by +2.75 and −2.47 GPa, which is a bulk modulus of 131 GPa.", "The integral of the spin density's size, which is 0.17 μB per atom, changes by −18.30% when squeezed and by +16.05% when stretched, so d ln m/d ln V is 8.59.", "The remaining notes are on the crystal's structure and ground state.", "Only some starts reach its moments, and DFT often gives such a metal moments that the real one lacks, so this one's may not be real.", "In its magnetic order, a distortion strains the crystal by up to 1.6%, which is averaged out in the structure that is given."]}, "run_times": {"this_property": ["r²SCAN relaxation in a fixed cell, 9 runs (8 atoms, 640 k-points, spin-polarised, 1 step): 11 to 18 s each on 16 vCPUs (AMD EPYC), summing to 2.0 min."]}}